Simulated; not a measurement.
{"formula": "Na2CdGe2S6", "space_group": "Cc", "property": "relaxed structure and ground state", "method": {"name": "PBEsol", "program": "VASP 6.6.1", "in_general": "The crystal is relaxed with density functional theory in VASP, a plane-wave PAW code, using PBEsol, a GGA functional, with spin. DFT starts from a learned potential's guess (PET-MAD or PET-OMat) where that lies near the starting structure, and from the starting structure too where the guess goes far. A few collinear magnetic orders are tried wherever a moment survives, and the relaxation keeps the starting symmetry unless such an order lowers it. All this is at 0 K, for perfectly ordered crystals, without zero-point energy, spin–orbit coupling, a Hubbard U or long-range dispersion forces. VASP gives the energies, forces and stresses, and our own optimiser moves the atoms and the cell, with the stress corrected for the finite cutoff."}, "structure": {"cell": {"a": 7.3, "b": 12.649, "c": 11.546, "beta": 99.08}, "sites": [["Na", "4a", 0, 0.0093, 0], ["Na", "4a", 0.1067, 0.2987, 0.6361], ["Cd", "4a", 0.1681, 0.2489, 0.2922], ["Ge", "4a", 0.0444, 0.6387, 0.5145], ["Ge", "4a", 0.3596, 0.0235, 0.7659], ["S", "4a", 0.0956, 0.0553, 0.2745], ["S", "4a", 0.1185, 0.4319, 0.8482], ["S", "4a", 0.3064, 0.344, 0.1342], ["S", "4a", 0.3508, 0.1871, 0.8205], ["S", "4a", 0.372, 0.2811, 0.4869], ["S", "4a", 0.3906, -0.0019, 0.575]], "relaxed_in": "PBEsol", "starting_structure": "a measured one from the Crystallography Open Database", "before_relaxation": {"space_group": "Cc", "cell": {"a": 7.312, "b": 12.672, "c": 11.528, "beta": 98.87}, "sites": [["Na", "4a", 0, 0.0115, 0], ["Na", "4a", 0.1003, 0.3, 0.6318], ["Cd", "4a", 0.1667, 0.2487, 0.2923], ["Ge", "4a", 0.0409, 0.6372, 0.5148], ["Ge", "4a", 0.3569, 0.0246, 0.7662], ["S", "4a", 0.0958, 0.0547, 0.2756], ["S", "4a", 0.1126, 0.4341, 0.8487], ["S", "4a", 0.3017, 0.3436, 0.1314], ["S", "4a", 0.3496, 0.1869, 0.8219], ["S", "4a", 0.3713, 0.2794, 0.4874], ["S", "4a", 0.3872, 0.0006, 0.5772]]}}, "values": {"volume_Å3_per_atom": 23.92, "density_g_per_cm3": 3.13, "formation_energy_eV_per_atom": -0.684, "band_gap_eV": 2.24, "least_direct_gap_eV": 2.24, "magnetic_order": "none"}, "measured": ["Measured at an unlisted temperature: a = 7.312 Å, b = 12.672 Å, c = 11.528 Å and β = 98.87° (Li et al., Dalton Transactions, 2017; COD 7041835). The relaxed volume is 0.2% smaller. In the measured cell, the relaxed fractional coordinates put every atom within 0.06 Å of its measured place."], "notes_on_the_results": {"notes": ["Relaxed Na₂CdGe₂S₆: space group Cc, 22 atoms in the primitive cell, 23.92 Å³ per atom, 3.13 g/cm³", "Neighbours: Na1 has 6 S at 2.81 to 3.20 Å. Na2 has 5 S at 2.80 to 3.00 Å. Cd has 4 S (1 at 2.51, 1 at 2.52 and 2 at 2.53 Å) [CdS₄ tetrahedron, angles 98 to 121°]. Ge1 and Ge2 have 4 S at 2.17 to 2.29 Å [GeS₄ tetrahedron, angles 97 to 116°]. S1 and S3 have 1 Ge at 2.19 Å, 1 Cd at 2.51 to 2.53 Å (Ge–S–Cd 95 to 106°) and 2 Na at 2.84 to 3.19 Å. S2 and S6 have 2 Ge at 2.26 to 2.29 Å (105 to 108° apart) and 2 Na at 2.85 to 3.20 Å. S4 has 1 Ge at 2.17 Å, 1 Cd at 2.52 Å (Ge–S–Cd 101°) and 1 Na at 2.92 Å. S5 has 1 Ge at 2.19 Å, 1 Cd at 2.53 Å and 2 Na at 2.80 and 2.81 Å. The shortest Cd–Ge distance is 3.49 Å, Ge–Ge 3.61 Å, Na–Ge 3.73 Å and Na–Cd 3.96 Å.", "Formation energy: −0.684 eV per atom, from bcc Na (space group Im-3m), hcp Cd (space group P6_3/mmc), Ge (space group Fd-3m) and orthorhombic S₈ (space group Fddd).", "Magnetism: no moments survive from a start with parallel spins.", "Band gap (PBEsol): 2.24 eV, direct, at Γ."]}, "run_times": {"this_calculation": ["The learned potential PET-MAD, first guess at the structure, which DFT may not use (22 atoms): 12 s on 4 vCPUs (AMD EPYC).", "VASP, PBEsol single point, 2 runs (22 atoms): 2.0 min (12 k-points, spin-polarised, light settings) and 2.6 min (40 k-points) on 32 vCPUs (AMD EPYC).", "The learned potential PET-OMat, finite-difference Hessian to precondition DFT's relaxation (22 atoms): 19 s on 4 vCPUs (AMD EPYC).", "VASP, PBEsol relaxation (22 atoms, 12 k-points, 3 steps): 1.9 min on 32 vCPUs (AMD EPYC).", "VASP, PBEsol single point with band energies (22 atoms, 24 k-points, bands at 72 k-points): 9.8 min on 32 vCPUs (AMD EPYC).", "Together these used 8.7 vCPU-hours."]}}